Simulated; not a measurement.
{"material": "amorphous SiO₂/largely crystalline HfO₂ with an oxide layer of 75% Ga and 25% Ba", "family": "dipole layers between amorphous silica and largely crystalline hafnia", "design": {"dopant": "Ga", "codopant": "Ba", "share": 25}, "added_cations_1e14_per_cm2": {"Ba": 1.81, "Ga": 5.44}, "method": "Learned potentials made this structure. NEP89 quenched the two films, and PET-MAD relaxed them, and then, with every mass set to 25 u, melted the middle of the stack at 5000 K, held it at 3200 K for 4.5 ps, cooled it to 1400 K in 9 ps and then to 100 K, and relaxed it. r²SCAN at 500 eV (PAW, Γ point, dipole correction) then relaxed it for up to 12 steps, towards 0.12 eV/Å. Atoms tagged 0 stayed where the potentials put them, and those tagged 2 moved as one body. The undoped stacks' and crystalline oxides' values were calculated beforehand in the DFT code, with the same PAW files. A threshold shift is the vacuum step of a blank, which is the same stack with a layer of HfO₂, less this stack's.", "check_against_measurements": "This method missed its check: for six elements, differences between mean shifts were 0.32 V off, where 0.25 was allowed and predicting no change gives 0.44. That supports a large change's direction, and not its size. The other quantities are unchecked. No measured shift was compared for Ba. No measured shift was compared for Ga.", "limits": "There is no silicon channel, gate metal or fixed charge, and the layer was put at the interface by hand. The potentials have no explicit long-range electrostatics. PET-MAD's energies favour large dipoles more than r²SCAN's do, so it probably exaggerates differences between layers. The slab's free faces can set its gap. The melt's height is fixed by an assumed volume for each oxide, which the added thickness mostly repeats.", "note": "This is one small glass. Its step scatters from glass to glass by 0.6 to 1.2 V, depending on the layer, so only the mean of many is a prediction. A state's shares are as the DFT code divides it among the atoms, and another division would give other shares.", "zero_of_the_shifts": "The blank only adds HfO₂ to HfO₂, which should shift nothing, yet its vacuum step lies 0.26 ± 0.05 V from that of the stack with no layer, for an unknown cause. So the zero of these shifts is unsure by about that much, and those from the blank were mostly more negative than the measured ones.", "threshold_shift_of_all_cells_V": {"mean": -0.39, "standard_error": 0.079, "cells": 128, "mean_from_the_stack_with_no_layer": -0.126}, "r2SCAN": {"vacuum_step_hafnia_less_silica_eV": -1.734, "slab_gap_eV": 4.041, "highest_filled_state_shares": {"O": 0.94, "Si": 0.0, "Hf": 0.02, "Ga": 0.02, "Ba": 0.01}, "lowest_empty_state_shares": {"O": 0.53, "Si": 0.02, "Hf": 0.3, "Ga": 0.12, "Ba": 0.02}, "threshold_shift_V": 0.19, "largest_force_left_eV_per_angstrom": 0.158, "dopants": {"Ba": {"effective_coordination_number": 6.31, "oxygen_bond_angstrom": 2.817, "share_of_its_oxygens_on_Si": 0.29, "share_of_its_oxygens_on_Hf": 0.71}, "Ga": {"effective_coordination_number": 3.81, "oxygen_bond_angstrom": 1.842, "share_of_its_oxygens_on_Si": 0.41, "share_of_its_oxygens_on_Hf": 0.35}}, "Si_O_Si_bridges": 44, "oxygens_on_one_Si": 8, "O_O_bonds": 0}, "structure_from_the_learned_potentials": {"cell_angstrom": [10.5, 10.5, 29.0], "elements": "O Si Si Si O O O Si O O O O O O O Si O O Si Si O O Si O O Si O O Si O Si O Si O Si O O O Si O O O O O Si Si O O O Si O O O O Si O O Si O O O O O Si O Si O Si Si Si O O O O O Hf O Hf O O Hf Hf Hf Hf Hf O O O Hf O O O O Hf O Hf O O O O O O O O O O O O O Hf O Hf Hf O Hf Hf O O O O Hf Hf O O O Hf O O Hf O Hf Hf Hf O O O Hf O O O O Hf O O Ga Ba O Ga O O O Ga Ga Ga O O O Ga O O O O Ba", "tags": "1110101001101010110001001000111010000111111011110110101010000101001110101111211111112121212222212212122212221221222111112111222111222211221221211111111111111111111", "positions_angstrom": [[1.191, 7.302, 13.669], [6.173, 9.685, 10.373], [1.54, 6.925, 12.149], [6.634, 8.382, 7.552], [5.556, 1.522, 12.753], [3.826, 2.789, 8.867], [7.361, 10.334, 11.247], [9.465, 2.589, 8.32], [0.504, 2.255, 7.856], [6.285, 6.459, 14.619], [0.558, 7.389, 10.936], [0.215, 10.23, 7.813], [5.378, 8.562, 11.256], [9.564, 5.928, 6.132], [5.117, 0.428, 10.286], [0.152, 10.073, 6.178], [0.328, 2.794, 11.786], [6.671, 3.462, 11.204], [8.408, 1.641, 5.883], [4.251, 2.934, 7.327], [5.741, 6.997, 7.554], [3.69, 10.184, 12.379], [5.97, 5.375, 7.475], [7.142, 5.053, 6.411], [6.4, 6.117, 11.374], [5.689, 0.572, 6.145], [8.088, 7.968, 7.009], [10.138, 7.206, 8.443], [10.349, 1.459, 10.941], [1.472, 5.267, 12.234], [6.027, 4.8, 10.507], [8.391, 1.663, 7.518], [3.452, 3.405, 10.27], [6.766, 9.087, 8.994], [2.854, 0.858, 6.191], [1.548, 0.157, 5.518], [4.211, 0.313, 5.475], [1.118, 0.891, 10.052], [10.038, 6.602, 9.932], [8.432, 5.65, 12.896], [4.419, 4.639, 10.647], [8.212, 8.22, 12.385], [1.965, 3.922, 10.086], [4.683, 4.481, 7.028], [4.763, 6.902, 14.861], [4.131, 8.592, 12.302], [3.621, 5.784, 14.662], [9.3, 2.107, 9.863], [3.076, 2.492, 6.266], [6.685, 2.748, 12.654], [10.25, 5.016, 10.245], [6.43, 4.784, 8.91], [8.512, 6.83, 10.339], [9.149, 4.119, 7.923], [7.875, 6.714, 11.826], [2.651, 0.53, 7.801], [2.986, 7.589, 11.776], [9.586, 7.378, 6.909], [9.504, 0.503, 5.484], [8.792, 3.213, 5.484], [6.974, 1.133, 5.294], [3.489, 2.204, 11.347], [6.045, 9.573, 6.639], [4.424, 0.955, 11.666], [5.433, 1.809, 7.182], [8.686, 4.574, 6.429], [9.797, 0.172, 11.783], [8.464, 9.838, 12.322], [0.817, 4.221, 11.163], [1.196, 0.878, 8.435], [6.05, 3.753, 13.831], [10.424, 8.464, 6.012], [3.535, 0.636, 18.664], [3.257, 6.032, 18.166], [1.335, 2.883, 20.003], [8.447, 6.855, 18.461], [10.163, 1.453, 21.891], [3.196, 4.453, 19.59], [4.89, 8.374, 19.774], [8.468, 5.42, 19.896], [4.944, 1.992, 18.05], [10.169, 4.214, 19.595], [10.206, 9.569, 19.552], [6.798, 9.471, 19.564], [6.663, 5.232, 23.279], [10.02, 5.608, 17.873], [4.914, 9.184, 23.644], [4.987, 2.881, 20.004], [4.914, 7.816, 22.173], [8.138, 2.375, 13.144], [3.158, 3.981, 21.693], [6.662, 6.7, 21.885], [10.166, 3.981, 21.696], [10.162, 5.23, 23.282], [3.16, 1.452, 21.888], [8.459, 1.621, 18.144], [4.91, 3.935, 23.644], [1.415, 9.18, 23.645], [0.173, 1.382, 14.429], [10.162, 6.7, 21.889], [1.924, 1.369, 16.436], [1.414, 3.934, 23.656], [1.412, 1.123, 23.706], [8.412, 1.127, 23.705], [8.437, 0.143, 19.646], [8.409, 6.378, 23.703], [6.67, 3.979, 21.696], [4.914, 1.125, 23.698], [5.01, 5.449, 19.815], [4.913, 2.566, 22.172], [6.67, 9.229, 21.69], [1.62, 1.6, 18.368], [1.412, 7.815, 22.17], [1.411, 6.377, 23.703], [8.413, 7.817, 22.171], [1.379, 6.93, 18.182], [8.216, 1.18, 16.219], [1.348, 5.394, 19.666], [8.497, 2.847, 20.0], [1.357, 8.081, 20.065], [10.162, 10.477, 23.276], [2.972, 9.428, 19.562], [1.403, 0.155, 19.903], [6.924, 8.258, 17.974], [3.164, 6.701, 21.889], [6.665, 10.481, 23.275], [10.165, 9.23, 21.689], [6.269, 0.414, 18.296], [6.716, 4.265, 19.594], [8.403, 8.11, 20.072], [1.412, 2.568, 22.18], [8.414, 2.57, 22.178], [3.162, 10.477, 23.275], [8.418, 3.935, 23.654], [6.789, 2.981, 18.056], [3.184, 3.171, 18.071], [3.161, 5.23, 23.28], [6.666, 1.452, 21.885], [1.199, 6.88, 16.237], [4.914, 6.377, 23.706], [8.416, 9.184, 23.646], [5.094, 6.9, 18.228], [3.162, 9.229, 21.688], [2.458, 8.668, 17.846], [7.441, 5.105, 14.34], [0.821, 9.507, 15.683], [10.09, 3.049, 17.823], [1.793, 5.913, 14.844], [0.954, 4.26, 15.333], [8.298, 10.22, 13.887], [6.746, 5.744, 18.022], [8.887, 1.414, 14.518], [1.535, 2.448, 14.992], [9.981, 4.39, 16.429], [2.993, 2.862, 14.008], [10.314, 0.503, 18.048], [5.078, 1.828, 16.036], [4.609, 2.842, 14.644], [10.048, 8.19, 18.057], [8.379, 4.415, 15.682], [4.544, 8.214, 13.834], [4.766, 7.574, 16.347], [6.294, 9.855, 15.684]]}, "structure_after_r2SCAN": {"cell_angstrom": [10.5, 10.5, 29.0], "elements": "O Si Si Si O O O Si O O O O O O O Si O O Si Si O O Si O O Si O O Si O Si O Si O Si O O O Si O O O O O Si Si O O O Si O O O O Si O O Si O O O O O Si O Si O Si Si Si O O O O O Hf O Hf O O Hf Hf Hf Hf Hf O O O Hf O O O O Hf O Hf O O O O O O O O O O O O O Hf O Hf Hf O Hf Hf O O O O Hf Hf O O O Hf O O Hf O Hf Hf Hf O O O Hf O O O O Hf O O Ga Ba O Ga O O O Ga Ga Ga O O O Ga O O O O Ba", "tags": "1110101001101010110001001000111010000111111011110110101010000101001110101111211111112121212222212212122212221221222111112111222111222211221221211111111111111111111", "positions_angstrom": [[1.4, 7.472, 13.568], [6.224, 9.787, 10.34], [1.648, 7.009, 12.052], [6.634, 8.382, 7.552], [5.564, 1.594, 12.742], [3.826, 2.789, 8.867], [7.422, 10.464, 11.179], [9.465, 2.589, 8.32], [0.504, 2.255, 7.856], [6.378, 6.568, 14.82], [0.612, 7.499, 10.904], [0.215, 10.23, 7.813], [5.478, 8.661, 11.251], [9.564, 5.928, 6.132], [5.136, 0.502, 10.26], [0.152, 10.073, 6.178], [0.344, 2.891, 11.76], [6.563, 3.523, 11.161], [8.408, 1.641, 5.883], [4.251, 2.934, 7.327], [5.741, 6.997, 7.554], [3.725, 10.244, 12.349], [5.97, 5.375, 7.475], [7.142, 5.053, 6.411], [6.425, 6.204, 11.34], [5.689, 0.572, 6.145], [8.088, 7.968, 7.009], [10.138, 7.206, 8.443], [10.371, 1.537, 10.949], [1.534, 5.371, 12.142], [5.993, 4.89, 10.487], [8.391, 1.663, 7.518], [3.438, 3.474, 10.238], [6.766, 9.087, 8.994], [2.854, 0.858, 6.191], [1.548, 0.157, 5.518], [4.211, 0.313, 5.475], [1.114, 0.915, 10.056], [10.041, 6.71, 9.961], [8.442, 5.859, 12.906], [4.372, 4.751, 10.588], [8.15, 8.41, 12.482], [1.94, 3.966, 10.024], [4.683, 4.481, 7.028], [4.905, 7.137, 14.929], [4.186, 8.658, 12.221], [3.777, 5.89, 14.913], [9.306, 2.145, 9.87], [3.076, 2.492, 6.266], [6.516, 2.94, 12.661], [10.206, 5.123, 10.282], [6.43, 4.784, 8.91], [8.548, 7.068, 10.394], [9.149, 4.119, 7.923], [7.854, 6.906, 11.843], [2.651, 0.53, 7.801], [3.089, 7.647, 11.616], [9.586, 7.378, 6.909], [9.504, 0.503, 5.484], [8.792, 3.213, 5.484], [6.974, 1.133, 5.294], [3.504, 2.287, 11.34], [6.045, 9.573, 6.639], [4.45, 1.038, 11.643], [5.433, 1.809, 7.182], [8.686, 4.574, 6.429], [9.813, 0.304, 11.866], [8.426, 10.031, 12.373], [0.824, 4.316, 11.124], [1.196, 0.878, 8.435], [5.891, 4.099, 13.678], [10.424, 8.464, 6.012], [3.429, 1.412, 18.648], [3.199, 6.78, 18.184], [1.269, 3.668, 19.981], [8.369, 7.592, 18.408], [10.085, 2.282, 21.844], [3.109, 5.206, 19.548], [4.808, 9.142, 19.759], [8.417, 6.208, 19.862], [4.83, 2.762, 18.007], [10.081, 4.951, 19.55], [10.112, 10.307, 19.484], [6.696, 10.228, 19.498], [6.585, 6.061, 23.232], [9.858, 6.274, 17.721], [4.836, 10.013, 23.597], [4.889, 3.687, 19.948], [4.837, 8.645, 22.126], [7.99, 2.736, 13.196], [3.081, 4.811, 21.646], [6.585, 7.529, 21.838], [10.088, 4.81, 21.649], [10.085, 6.06, 23.235], [3.083, 2.282, 21.841], [8.37, 2.316, 18.042], [4.832, 4.764, 23.597], [1.338, 10.01, 23.598], [0.062, 1.847, 14.466], [10.084, 7.53, 21.842], [1.872, 1.977, 16.42], [1.337, 4.763, 23.609], [1.334, 1.953, 23.659], [8.335, 1.956, 23.658], [8.33, 0.914, 19.548], [8.331, 7.208, 23.656], [6.592, 4.809, 21.649], [4.836, 1.954, 23.651], [4.962, 6.215, 19.783], [4.836, 3.395, 22.125], [6.592, 10.058, 21.643], [1.501, 2.345, 18.319], [1.334, 8.645, 22.124], [1.334, 7.206, 23.656], [8.336, 8.647, 22.124], [1.329, 7.658, 18.135], [8.051, 1.6, 16.213], [1.229, 6.165, 19.586], [8.421, 3.632, 19.964], [1.281, 8.866, 20.007], [10.085, 11.307, 23.229], [2.893, 10.204, 19.516], [1.297, 0.917, 19.838], [6.818, 8.978, 17.936], [3.087, 7.53, 21.842], [6.587, 11.31, 23.228], [10.087, 10.059, 21.642], [6.077, 1.12, 18.238], [6.665, 5.004, 19.542], [8.342, 8.9, 20.006], [1.334, 3.398, 22.133], [8.337, 3.399, 22.131], [3.084, 11.306, 23.228], [8.34, 4.764, 23.608], [6.732, 3.674, 18.036], [3.052, 3.94, 18.03], [3.084, 6.059, 23.233], [6.589, 2.281, 21.838], [1.306, 7.466, 16.192], [4.837, 7.207, 23.659], [8.338, 10.013, 23.599], [5.044, 7.619, 18.238], [3.084, 10.058, 21.641], [2.446, 9.385, 17.796], [7.443, 5.198, 14.274], [0.781, 10.122, 15.688], [10.071, 3.69, 17.837], [1.871, 6.323, 14.93], [0.937, 4.772, 15.383], [8.202, 10.557, 13.896], [6.695, 6.448, 17.984], [8.78, 1.805, 14.526], [1.431, 2.956, 14.92], [9.912, 4.952, 16.391], [2.848, 3.317, 13.888], [10.227, 1.176, 17.962], [4.882, 2.811, 16.031], [4.303, 3.919, 14.706], [10.005, 8.88, 17.989], [8.436, 4.432, 15.554], [4.588, 8.214, 13.73], [4.778, 8.036, 16.266], [5.972, 10.631, 15.585]]}, "run_times": ["melt and quench of 2 cells with the learned potential PET-MAD, 64 runs (163 atoms): 2,168 to 7,586 s each on 4 vCPUs (AMD EPYC, Intel Xeon).", "r²SCAN relaxation, 128 runs (163 atoms): 116 to 710 s each on 16 vCPUs (AMD EPYC, Intel Xeon).", "HSE06 single point, 4 runs (163 atoms): 454 to 679 s each on 16 vCPUs (AMD EPYC)."]}